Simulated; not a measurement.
{"material": "amorphous Al₆₅Si₃₅ oxynitride with 20% N", "nominal_atomic_percent": {"Al": 25.77, "N": 12.07, "O": 48.29, "Si": 13.87}, "how_its_cells_were_made": "The learned potential PET-MAD-S 1.6 cooled 6 melts of about 101 atoms (starting temperature 3700 to 4300 K) at 82 to 95 K/ps, with its pressure corrected to DFT's, to 45% of their starting temperature, and then to 300 K in a few ps. VASP, in r²SCAN+rVV10 without spin, then relaxed each glass's atoms and volume at 0 K. Springs kept the hot anions from pairing. So fast a quench leaves more disorder than a real glass has, and the composition may really crystallise or unmix.", "cell": "Number 1 of 6. One cell's values scatter about the glass's.", "atoms_in_the_cell": {"Al": 26, "N": 12, "O": 49, "Si": 14}, "structure": {"method": "A learned potential's quench, last relaxed in r²SCAN+rVV10 by our DFT code.", "cubic_cell_side_angstrom": 10.596, "positions_angstrom": {"Al": [[1.75, 6.97, 9.43], [2.37, 6.81, 1.64], [4.94, 0.71, 6.9], [7.23, 6.06, 2.25], [8.52, 5.62, 6.34], [2.56, 9.06, 7.5], [0.16, 3.76, 4.92], [3.02, 9.66, 0.08], [3.61, 6.05, 7.05], [10.16, 7.43, 2.82], [9.05, 9.54, 3.94], [6.31, 5.82, 7.71], [2.71, 0.07, 5.5], [6.26, 4.4, 4.66], [10.27, 10.18, 6.99], [2.43, 2.96, 6.23], [4.31, 2.07, 0.67], [7.43, 0.79, 1.79], [8.64, 1.45, 4.82], [2.69, 1.03, 8.72], [2.0, 3.65, 2.5], [5.44, 8.45, 7.7], [1.56, 4.08, 8.75], [6.15, 7.41, 4.9], [5.45, 8.88, 2.32], [8.85, 4.62, 9.17]], "N": [[0.27, 3.84, 2.04], [7.29, 9.14, 4.72], [6.74, 7.67, 1.34], [2.29, 5.29, 9.91], [9.31, 8.67, 7.35], [6.93, 4.45, 6.42], [1.98, 3.75, 4.45], [8.45, 2.39, 1.48], [4.81, 7.98, 3.72], [3.22, 1.41, 6.83], [8.26, 6.09, 8.18], [5.25, 6.96, 6.6]], "O": [[2.71, 7.35, 7.94], [9.16, 8.67, 2.01], [2.33, 7.91, 0.22], [4.81, 0.03, 5.23], [7.51, 10.16, 0.58], [2.52, 4.51, 7.18], [8.57, 0.46, 3.18], [6.06, 1.88, 7.46], [10.3, 3.8, 8.4], [8.72, 8.08, 10.04], [9.88, 5.09, 5.49], [2.96, 8.85, 5.55], [10.15, 8.25, 4.29], [9.45, 5.11, 0.07], [6.6, 5.98, 3.89], [7.75, 7.13, 5.87], [7.64, 3.44, 8.82], [2.22, 7.78, 3.09], [1.37, 10.09, 6.67], [4.65, 8.9, 0.68], [5.86, 7.65, 9.21], [6.81, 4.73, 1.21], [6.93, 3.41, 3.44], [8.68, 2.45, 6.61], [0.59, 6.47, 1.67], [6.78, 9.42, 7.23], [9.02, 5.98, 2.5], [2.16, 9.89, 9.09], [2.14, 0.72, 4.03], [2.94, 5.22, 2.59], [3.0, 6.34, 5.13], [1.8, 2.44, 9.05], [0.15, 6.95, 8.88], [4.27, 9.75, 7.71], [4.52, 4.29, 4.74], [4.51, 6.26, 0.42], [10.13, 0.94, 8.12], [3.8, 0.79, 10.18], [0.62, 2.66, 6.32], [6.01, 10.47, 2.83], [9.74, 2.61, 4.01], [0.42, 1.23, 2.1], [5.97, 2.04, 1.38], [9.48, 0.03, 5.46], [4.33, 3.63, 10.6], [6.93, 1.3, 5.01], [4.73, 5.28, 8.52], [2.89, 2.2, 1.94], [2.47, 10.2, 1.63]], "Si": [[3.26, 7.86, 4.32], [9.25, 7.5, 8.6], [7.04, 3.27, 1.83], [6.25, 10.54, 4.48], [7.2, 2.98, 7.33], [8.1, 8.7, 0.77], [9.91, 2.41, 2.31], [10.12, 5.21, 1.47], [5.46, 7.56, 0.15], [3.16, 4.96, 4.26], [7.94, 8.72, 6.34], [1.96, 0.84, 2.45], [3.97, 5.04, 10.0], [10.11, 2.4, 7.52]]}}, "density": {"method": "The volume that VASP's r²SCAN+rVV10 gave after the learned potential's quench.", "known_error": "It was 4% from the measured density (root mean square) in 45 oxide glasses and dense films.", "g_per_cm3": 2.86}, "thermal_conductivity": {"method": "Calculated by the harmonic theory of Allen and Feldman, in r²SCAN+rVV10 without spin, by our plane-wave PAW DFT code. That relaxed the cell's atoms again at its volume, to 0.003 eV/Å, and found its force constants by perturbation theory, at 500 eV and Γ. They were interpolated to 4×4×4 wavevectors, with the long-ranged forces of the Born charges. A mode's diffusivity sums its couplings to the others by the heat flux, and we gave that sum's delta function a Gaussian's standard deviation of 1.6 meV, which is four spacings of the lower half of the modes. The modes have Bose–Einstein statistics, and the structure is frozen at every temperature. Anharmonicity, the long free paths of sound waves, any electrons' heat and a film's interfaces are left out.", "known_error": "It usually reads low, and it failed its check on films. For about 55 bulk oxide glasses at room temperature, it gave a median 0.8 of the measured value, and 0.65 to 1.1 for eight in ten. About a quarter of those were measured as diffusivities, which we multiplied by our own heat capacities. For 19 oxide and nitride films the median was 0.8 too, but that range was 0.5 to 1.6, and it predicted the changes between one laboratory's films no better than assuming none. In–Zn and In–Ga–Zn oxides read 0.45 to 0.75, and no oxide of Hf or Zr could be checked. Other temperatures are nearly unchecked, and the cold values can be much lower still, as Si₃N₄'s was at 100 K.", "cautions": ["Some of these results are doubtful; see the notes after them."], "at_300_k_w_per_m_k": 1.17, "along_x_y_and_z_at_300_k_w_per_m_k": [1.17, 1.32, 1.03], "by_temperature_w_per_m_k": {"100 K": 0.474, "150 K": 0.732, "200 K": 0.925, "250 K": 1.07, "300 K": 1.17, "400 K": 1.31, "500 K": 1.39, "600 K": 1.45}, "notes_on_the_results": {"cautions": ["In this cell, the Bragg reflections are near or over our limit for a glass, so there may be some crystalline order."]}}, "dielectric_response": {"method": "Perturbation theory in r²SCAN+rVV10 by our DFT code, on a shifted 2×2×2 mesh, with the ions' part from the harmonic modes at Γ. One soft mode can dominate that part in a cell.", "known_error": "These weren't themselves checked against measurements. In 356 oxide cells both constants were a median 2% above those of a method in VASP, whose static constant erred by about 25% against measured oxides. That one was 1.6 to 1.8 times too high for five of nine films with much La or Zr, and only 0.4 to 0.6 of the four highest measured constants, those of Nb₂O₅, SrTa₂O₆, LaLuO₃ and a bismuth borate.", "electronic_dielectric_constant": 2.85, "static_dielectric_constant": 7.7, "mean_born_charges_e": {"Al": 2.73, "N": -2.12, "O": -1.83, "Si": 3.15}}, "run_times": ["r²SCAN+rVV10 relaxation, perturbation theory with a field and Allen–Feldman sums in our DFT code (101 atoms): 327 s on 16 vCPUs (AMD EPYC)."]}